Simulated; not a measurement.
{"formula": "La2PtSi3", "space_group": "Fmmm", "property": "plasma frequency and Fermi velocity", "method": {"name": "r²SCAN", "program": "The DFT code and BoltzTraP2 26.3.1", "known_error": "In our tests on 28 metals, its plasma frequencies missed the measured ones by 13% in the median and were mostly too high, most of all in the magnets Fe and FeSn, at 1.7 and 2.6 times the measured."}, "notes": ["BoltzTraP2 interpolated the bands from 381 irreducible k-points. The sums over the Fermi surface are at 300 K, without spin–orbit coupling. The plasma frequency is Drude's, unscreened. All electrons are taken to have one mean free path λ, which isn't calculated. Correlations that make electrons heavier are left out."], "values": {"plasma_frequency_eV": 2.76, "rms_fermi_velocity_1e5_m_per_s": 3.12, "resistivity_times_mean_free_path_1e-16_ohm_m2": 22.4, "lowest_plasma_frequency_eV": 2.56, "highest_plasma_frequency_eV": 2.96, "resistivity_times_mean_free_path_along_best_axis_1e-16_ohm_m2": 21.3, "resistivity_times_mean_free_path_along_worst_axis_1e-16_ohm_m2": 24.8}, "structure": {"cell": {"a": 8.283, "b": 8.917, "c": 14.325}, "sites": [["La", "8f", 0.25, 0.25, 0.25], ["La", "8h", 0, 0.2468, 0], ["Pt", "8i", 0, 0, 0.333], ["Si", "8i", 0, 0, 0.166], ["Si", "16n", 0.2496, 0, 0.0831]], "relaxed_in": "r²SCAN", "starting_structure": "a calculated one from the Alexandria database"}, "ground_state": {"method": "r²SCAN", "program": "dft", "energy_above_hull_meV_per_atom": 0, "magnetic_order": "none"}, "notes_on_the_results": {"notes": ["The plasma frequency is 2.96 eV along b, 2.75 along a and 2.56 along c, with a root mean square of 2.76. On their own k-mesh, these sums have 0.66 states per eV and atom at the Fermi level.", "The resistivity times λ is 21.3 × 10⁻¹⁶ Ω m² along a, 21.6 along b and 24.8 along c, with a harmonic mean of 22.4."]}, "run_times": {"this_property": ["r²SCAN single point with band energies, 5 runs (12 atoms, 192 k-points): from 16 s (bands at 62 k-points) to 28 s (bands at 381 k-points) on 16 vCPUs (AMD EPYC), summing to 1.9 min.", "BoltzTraP2, band interpolation and Boltzmann transport, 3 runs (12 atoms, 5 bands): from 3 s (62 irreducible k-points) to 3 s (381 irreducible k-points) on 4 vCPUs (AMD EPYC), summing to 9 s.", "Together these used 31 vCPU-minutes."]}}